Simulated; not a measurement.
{"formula": "SrRh2", "space_group": "Fd-3m", "property": "optical response and colour of a metal", "method": {"name": "r²SCAN", "program": "dft", "known_error": "In our tests on 21 metals, its reflectance near 633 nm missed the measured one by 4 percentage points in the median, but by 19 to 28 in copper, TiN and AuAl₂, and in an earlier test by 38 in VN."}, "notes": ["The spectrum is that of independent particles, without local fields or spin–orbit coupling. The free electrons' damping isn't calculated, but taken as 0.1 eV. The transitions between bands are smeared by 0.1 eV, and their lifetimes, which would smooth peaks and dips, are left out.", "A reflectance is a flat surface's at normal incidence, and the colour is that of its mirror reflection in daylight. They and ε are means over polarisations. The film is free-standing and has that mean ε, and the sunlight is AM1.5G. The sphere is far smaller than the wavelength, and a value for a range is a mean over photon energy.", "These are the figures of the magnetic order that is given, and can change much with that order. The plasma energy and colour can be far off if the moments are false.", "The lowest plasmon is taken as the first energy at which ε₁ rises through zero with an ε₂ under 2, or under 5 if that zero is sharp. The strongest peak of energy loss can lie far higher. Over 8 eV ε₁ often grazes zero, so the plasmon can be many eV wide, and another zero could have counted. Its energy hasn't been tested against measurement."], "caution": "The crystal's structure or ground state is in some doubt; see the notes after the results.", "values": {"unscreened_plasma_energy_of_free_electrons_eV": 4.4, "lowest_plasmon_eV": 9.31, "interband_onset_eV": null, "reflectance_percent": {"450 nm": 55, "550 nm": 69, "633 nm": 68, "650 nm": 70}, "permittivity_at_633_nm": {"ε1": -13, "ε2": 18}, "interband_ε2": {"0.5 eV": 66, "0.75 eV": 55, "1 eV": 48, "1.25 eV": 42, "1.5 eV": 40, "2 eV": 18, "3 eV": 8.5, "5 eV": 5.9}, "plasmonic_quality_−ε1/ε2_at_633_nm": 0.71, "colour_CIELAB": {"L*": 86, "a*": -3, "b*": 11, "C*": 11}, "sunlight_absorbed_by_an_opaque_piece_percent": 33, "daylight_through_a_10_nm_film_percent": 27, "absorption_of_a_small_sphere_in_water_um2_per_um3": {"400 to 700 nm": 21, "700 to 1350 nm": 3.4}, "mean_interband_ε2_from_800_to_2500_nm": 49}, "structure": {"origin_choice": 2, "cell": {"a": 7.694}, "sites": [["Sr", "8a", 0.125, 0.125, 0.125], ["Rh", "16d", 0.5, 0.5, 0.5]], "relaxed_in": "r²SCAN", "starting_structure": "a measured one from the Crystallography Open Database"}, "ground_state": {"method": "r²SCAN", "program": "dft", "energy_above_hull_meV_per_atom": 0, "magnetic_order": "ferromagnetic"}, "notes_on_the_results": {"notes": ["With the transitions between bands, the lowest plasmon lies at 9.31 eV, where the mean ε₁ rises through zero and ε₂, with the free electrons' part, is 1.2.", "The mean ε₂ of the transitions between bands is already over 1 at 0.3 eV, the lowest energy that is looked at, so no onset is given. A clear window, in which it stays under 1 just above the plasmon, is looked for only where the plasmon lies under 5 eV.", "The absorption of a small sphere of it in water has no strong, clear peak between 0.5 and 5 eV, but rises to 91 μm² per μm³ by 5 eV. The sphere's plasmon needs ε₁ near −3.5 and a small ε₂.", "The remaining notes are on the crystal's structure and ground state.", "DFT often gives a metal weak moments that the real one lacks, so this one's may not be real."]}, "run_times": {"this_property": ["r²SCAN single point with independent-particle optics (6 atoms, 9×9×9 k-mesh, 64 empty bands, spin-polarised): 3.3 min on 4 vCPUs (AMD EPYC)."]}}